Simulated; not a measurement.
{"formula": "CaAg2SiSe4", "space_group": "I222", "property": "point defect", "of": {"defect": "F on Se's site"}, "method": {"name": "HSE06 supercell at one k-point, with the atoms held where r²SCAN+rVV10 left them after a search in PBEsol, and corrected for its size", "program": "VASP 6.6.1, with our DFT code for the band gap and the permittivities, our DFT code for the step to the valence-band top, and pydefect 0.10.1 for the correction", "known_error": "Twenty donors' levels were 0.13 eV from measured ones on average, but the eight deeper than 0.1 eV were 0.3 off and the worst 1.2. Any check of this hybrid's levels against measurement, here or in the notes, used r²SCAN's step from the supercell's highest filled level to the valence-band top. None was repeated with the hybrid's own step, which is used here. That step is calculated in our DFT code, and is taken to be the same in VASP."}, "notes": ["Charges from +1 to −1 were calculated, in a supercell of 48 atoms whose images lie 10.4 Å apart. There, at one mean-value k-point, away from Γ, VASP relaxed twelve defect structures with PBEsol, and then, with r²SCAN+rVV10, the best at each charge that the defect held. A relaxation stops, often at its first step in the second functional, once it is predicted to gain under 4 meV more in the first or 8 meV in the second, and that gain is counted. One that runs out of steps may have up to 50 meV left. The size correction (after Kumagai and Oba) uses a static permittivity of 11.0 to 18.7 by axis.", "The remaining notes are on the crystal's structure and ground state.", "r²SCAN+rVV10 puts Cu's and Ag's filled d levels too high, so such a compound's gap is typically 0.6 to 1.1 eV too narrow, and can close."], "caution": "Some of these results are doubtful; see the notes after them.", "structure": {"cell": {"a": 7.099, "b": 7.331, "c": 7.322}, "sites": [["Ag", "4g", 0, 0.2983, 0], ["Ca", "2b", 0.5, 0, 0], ["Si", "2c", 0, 0, 0.5], ["Se", "8k", 0.1851, 0.1773, 0.318]], "relaxed_in": "r²SCAN+rVV10", "starting_structure": "a calculated one, made by putting other elements into a structure from the Materials Project or the Crystallography Open Database and relaxing it with the learned potential PET-OMat"}, "values": {"host_band_gap_eV": 0.8, "stable_charges": [1, -1], "transition_levels": [{"charges": "+1/-1", "above_valence_band_eV": 0.41, "below_conduction_band_eV": 0.39}]}, "ground_state": {"method": "r²SCAN+rVV10", "program": "our DFT code", "energy_above_hull_meV_per_atom": 42, "magnetic_order": "none"}, "notes_on_the_results": {"notes": ["VASP then ran HSE06 on two of the defect's structures and on the perfect cell, with the atoms held. Those are the states that were stable in r²SCAN or might become so, and the hybrid hasn't tested any other charge. The valence-band top is the perfect cell's highest level, moved by HSE06's own step from its k-point to the true top, and the gap of 0.8 eV is HSE06's by our DFT code. The step from the perfect cell's highest filled level to the valence-band top is 0.80 eV, by two HSE06 runs in our DFT code on r²SCAN+rVV10's structures: the perfect supercell at its one k-point, and the crystal's own cell on a k-mesh. Having only one k-point shifts that level, usually downwards through the exact exchange, and counting the step from it cancels that error.", "As the Fermi level rises through the gap, the defect's charge goes from +1 to −1. (+1/−1) lies 0.41 eV above the valence-band top and 0.39 eV below the conduction-band bottom. It takes more than one electron at once (negative U), and there the charge 0 lies 0.38 eV higher by a hydrogen-like estimate.", "Counting from the valence-band top, the study from r²SCAN+rVV10's energies, in the same gap, has (+1/−1) at 0.22 eV.", "At a charge of +1, it has 1 Si at 1.67 Å and 1 Ca at 2.47 Å, where Se had 1 Si at 2.28 Å, 2 Ag at 2.61 to 2.82 Å and 1 Ca at 3.02 Å (of which 2 Ag are now 3.22 to 3.46 Å away), and lies 0.8 Å off the site. At a charge of −1, it has 1 Ca at 2.14 Å and 3 Ag at 2.37 to 2.75 Å, where Se had 1 Si at 2.28 Å, 2 Ag at 2.61 to 2.82 Å and 1 Ca at 3.02 Å (of which 1 Ca is now 5.10 Å away and 1 Si is now 3.40 Å away), and lies 2.3 Å off the site, and one Ag atom has moved 1.9 Å towards the defect's site.", "At a charge of −1 at least one starting structure didn't settle, or rearranged the whole cell, and is left out.", "At a charge of −1 it has moved so far that it is really an interstitial beside a vacancy. Only the nearest neighbours are listed, so longer bonds may be left out."]}, "run_times": {"this_property": ["Our DFT code, r²SCAN single point, 2 runs (8 atoms): 9 s (4×4×4 k-mesh) and 13 s (192 k-points) on 4 vCPUs (AMD EPYC).", "Our DFT code, r²SCAN single point with band energies, 2 runs (8 atoms, 108 k-points): 13 s (bands at 8 k-points) and 32 s (bands at 102 k-points) on 4 vCPUs (AMD EPYC).", "Our DFT code, HSE06 single point, 2 runs (8 atoms, 96 k-points): 8.1 to 8.9 min each on 16 vCPUs.", "Our DFT code, r²SCAN single point with band energies (8 atoms, 108 k-points, bands at 4 k-points): 13 s on 4 vCPUs (AMD EPYC).", "Our DFT code, r²SCAN DFPT Γ-point phonons, permittivity and Born charges with their ground state (8 atoms, 108 k-points, 500-point k-mesh for the density and further k-points of its own for the field's response): 3.3 min on 4 vCPUs (AMD EPYC 9R45).", "pydefect, finite-size charge corrections, 13 runs: 2 to 3 s each on 4 vCPUs, summing to 28 s.", "Our DFT code, HSE06 single point of the perfect supercell for the step to the valence-band top (48 atoms, 1 k-point): 36 s on 16 vCPUs (Intel Xeon).", "Our DFT code, HSE06 single point with band edges for the step to the valence-band top (8 atoms, 125 k-points): 56 s on 16 vCPUs (Intel Xeon).", "Its runs, timed or not, include those on the perfect crystal, and the semilocal search for the defect's structures."]}}